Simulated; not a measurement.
{"formula": "Fe2(PO4)3", "space_group": "R-3c", "property": "electric field gradients and quadrupole couplings", "method": {"name": "r²SCAN+U (U = 2.5 eV on Fe)", "program": "dft", "known_error": "In our tests on 74 crystals, none a known magnet or with a U, 83 quadrupole couplings lay typically 10% from the measured ones, but small ones can be far off, and in four salts with nearly degenerate d orbitals Fe's Mössbauer splittings were mostly 1.6 to 3 times too large."}, "notes": ["The gradients are for atoms at rest. Vzz is the tensor's principal value of largest size. A coupling is the size of eQVzz/h, for the isotope's tabulated quadrupole moment Q (Stone, IAEA, INDC(NDS)-0833, 2021). A site's number counts its element's sites in the structure's order.", "The gradients are those of the magnetic state, whose order, uneven filling of the orbitals or slight distortion can give a site a gradient or an asymmetry that the structure's symmetry forbids. Where it makes a site's atoms differ, the largest is given. An NQR line leaves out the hyperfine field of that order, which would split it.", "The remaining notes are on the crystal's structure and ground state.", "r²SCAN+U can choose the wrong magnetic order, or give one to a crystal that really has none."], "caution": "Some of these results are doubtful; see the notes after them.", "structure": {"cell": {"a": 8.688, "c": 22.51}, "sites": [["Fe", "12c", 0, 0, 0.1446], ["P", "18e", 0.2825, 0, 0.25], ["O", "36f", 0.0345, 0.2039, 0.905], ["O", "36f", 0.0341, 0.2015, 0.1948]], "relaxed_in": "r²SCAN+U (U = 2.5 eV on Fe)", "starting_structure": "a calculated one from the Alexandria database"}, "values": {"sites": {"Fe": {"Vzz_1e21_V_per_m2": 0.74, "asymmetry": 0.0}, "P": {"Vzz_1e21_V_per_m2": -0.84, "asymmetry": 0.87}, "O1": {"Vzz_1e21_V_per_m2": 6.66, "asymmetry": 0.84, "Vzz_axis": "towards a neighbouring P", "isotope": "17O", "quadrupole_coupling_size_MHz": 4.12, "highest_NQR_line_MHz": 1.12}, "O2": {"Vzz_1e21_V_per_m2": 6.7, "asymmetry": 0.99, "isotope": "17O", "quadrupole_coupling_size_MHz": 4.15, "highest_NQR_line_MHz": 1.1}}}, "ground_state": {"method": "r²SCAN+U", "program": "dft", "energy_above_hull_meV_per_atom": 184, "magnetic_order": "ferromagnetic"}, "notes_on_the_results": {"notes": ["By Löwdin's projections, O1's p orbital along the axis of Vzz holds 1.60 electrons, and the two across it 1.71 each on average; O2's p orbital along the axis of Vzz holds 1.60 electrons, and the two across it 1.71 each on average. These counts move charge from anions to cations, so they compare only between sites with like neighbours, and to about 0.03 electron. In our tests an imbalance of under 0.2 electron followed the gradient poorly.", "At Fe and P, a coarser mesh of k-points may change the gradient by up to a quarter, or by 0.04 × 10²¹ V/m² where it is small.", "Where the asymmetry is near 1, Vzz's sign and axis say little.", "The remaining notes are on the crystal's structure and ground state.", "The Fe ions lie on a symmetry axis and, by a rough count from the net moment, may have their d level partly filled, and no run started from a Jahn–Teller distortion that alternates from ion to ion. So r²SCAN+U could have missed a gap that needs such a distortion, or an order of the orbitals or charges.", "The electrons with a U may settle in several states, and this is the lowest that a search found in this cell.", "The crystal comes out as a metal with its U, which suits insulators: a U favours moments, and an order of charges or orbitals that would open a gap can be missed."]}, "run_times": {"this_property": ["r²SCAN+U single point with electric field gradients, 2 runs (34 atoms, spin-polarised): 37 s (5×5×5 k-mesh) and 84 s (6×6×6 k-mesh) on 16 vCPUs (AMD EPYC).", "r²SCAN+U single point (34 atoms, 6×6×6 k-mesh, spin-polarised): 75 s on 16 vCPUs (AMD EPYC).", "Together these used 52 vCPU-minutes."]}}